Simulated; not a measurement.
{"title": "Al dissolved in hexagonal VN", "series": ["Al in conducting nitrides, between the sites", "Al in conducting nitrides, on a metal's site", "Al in conducting nitrides, on a non-metal's site", "Guests in hexagonal VN, between the sites", "Guests in hexagonal VN, on the N site", "Guests in hexagonal VN, on the V site"], "method": "Plane-wave PAW DFT in our DFT code, in a neutral periodic cell of the ideal crystal, of fixed size, at 0 K, with no zero-point energy or spin–orbit coupling. The learned potential PET-OMat-S 1.0 proposed starting structures, and gives none of the values. r²SCAN relaxed them with quicker settings: a 2×2×2 k-mesh, a smearing of 0.2 eV, coarser grids, larger cores for a host's late metals, and plane waves that fade out around 390 eV. r²SCAN's energies are single points at those structures, on a 6×6×6 mesh (interpolated from a coarser one) with that cutoff at 510 eV and a search for lower electronic and magnetic states, and are extrapolated from a smearing of 0.1 eV to none. PBEsol, RPBE and optB86b-vdW gave single points on the coarse mesh, with spin only where r²SCAN has moments and with those structures stretched to each one's own lattice, and take r²SCAN's correction for the mesh.", "definitions": "A solution energy is that of putting one guest atom in the crystal, and is positive where that costs energy. The guest comes from face-centred cubic Al. A removed host atom goes to a reservoir at either of two limits. Each is where the host meets that pure element (body-centred cubic V; N₂ gas) or, if that comes first, where the other element's vacancies cost nothing. Each method has its own limits, which are named as in r²SCAN. These are outer bounds, which ignore antisites, the host's other compounds and any that the guest would form. A relaxation volume is by how much the defect would swell the crystal at a fixed shape (which the bulk modulus also assumes), from the cell's pressure. The strain energy is roughly what that swelling would take off the solution energy, and hasn't been taken off. A route's highest saddle includes the making of any vacancy, and so is its activation energy in equilibrium, along its easiest direction. Routes and sites that aren't listed aren't compared, and may be lower.", "known_errors": "These solution energies haven't been checked against measurements. Interstitials' barriers in compounds haven't been checked against measurements. In compounds, activation energies were on average 51% off the measured ones, and 9 of 10 were too high. That misses our mark for the values. In tests, a final mesh 1.6 times as dense moved 9 solution energies by 0.03 eV on average (0.9% of their size, and 0.06 eV at most). Cells of twice the size moved 15 solution energies by 0.05 eV on average (1.4% of their size, and 0.19 eV at most). VASP in our DFT code's place moved 9 solution energies by 0.01 eV on average (0.3% of their size, and 0.03 eV at most).", "doubts": ["Some of these results are doubtful; see the notes after them."], "host": {"name": "hexagonal VN", "structure": "WC type", "space_group": "P-6m2 (187)", "r²SCAN lattice constants, Å": [2.728, 2.728, 2.633], "r²SCAN bulk modulus, GPa": 359, "supercell": "128 sites, at least 10.53 Å from their images", "formation energy, eV per atom": {"r²SCAN": -1.35, "PBEsol": -1.38, "RPBE": -0.97, "optB86b-vdW": -1.37}, "r²SCAN mean Bader charges, e": {"V": 1.49, "N": -1.49}, "r²SCAN chemical potentials, in eV from the pure elements'": {"V-rich": {"V": 0.0, "N": -2.71}, "N-rich": {"V": -2.71, "N": 0.0}}}, "sites": {"on the V site": {"solution energy, eV": {"against pure V": {"r²SCAN": 2.52, "PBEsol": 2.5, "RPBE": 2.29, "optB86b-vdW": 2.4}, "V-rich": {"r²SCAN": 2.52, "PBEsol": 2.5, "RPBE": 2.29, "optB86b-vdW": 2.4}, "N-rich": {"r²SCAN": -0.19, "PBEsol": -0.26, "RPBE": 0.35, "optB86b-vdW": -0.34}}, "agreement": "r²SCAN, PBEsol, RPBE and optB86b-vdW put its value against pure V from 2.29 to 2.52 eV, a spread of 9% of r²SCAN's value.", "in r²SCAN": {"guest's nearest atoms' distances, Å": {"N": [2.06, 2.06, 2.06, 2.06, 2.06, 2.06], "V": [2.64, 2.64]}, "guest's Bader charge, e": 2.47, "guest's Bader volume, Å³": 3.5, "guest's moment, μB": 0.0, "relaxation volume, Å³": 0.9, "those distances in the perfect crystal, Å": {"N": [2.05, 2.05, 2.05, 2.05, 2.05, 2.05], "V": [2.63, 2.63]}, "guest's distance from the site, Å": 0.0, "largest move of a host atom, Å": 0.02, "strain energy of the fixed cell, eV": 0.0, "atoms around the guest (x y z from it, Å)": "N -1.36 -0.79 1.34; N -1.36 -0.79 -1.34; N 0.00 1.57 -1.34; N 0.00 1.57 1.34; N 1.36 -0.79 1.34; N 1.36 -0.79 -1.34; V 0.00 0.00 -2.64; V 0.00 0.00 2.64; V -2.74 0.00 0.00; V -1.37 -2.38 0.00; V -1.37 2.38 0.00; V 1.37 2.38 0.00; V 1.37 -2.38 0.00; V 2.74 0.00 0.00; N -2.72 1.57 1.31; N -2.72 1.57 -1.31; N 0.00 -3.15 -1.31; N 0.00 -3.15 1.31; N 2.73 1.57 -1.31; N 2.73 1.57 1.31"}}, "on the N site": {"solution energy, eV": {"against pure N": {"r²SCAN": 9.79, "PBEsol": 9.67, "RPBE": 8.53, "optB86b-vdW": 9.43}, "V-rich": {"r²SCAN": 7.08, "PBEsol": 6.91, "RPBE": 6.58, "optB86b-vdW": 6.7}, "N-rich": {"r²SCAN": 9.79, "PBEsol": 9.67, "RPBE": 8.53, "optB86b-vdW": 9.43}}, "agreement": "r²SCAN, PBEsol, RPBE and optB86b-vdW put its value against pure N from 8.53 to 9.79 eV, a spread of 13% of r²SCAN's value.", "in r²SCAN": {"guest's nearest atoms' distances, Å": {"V": [2.22, 2.23, 2.23, 2.23, 2.23, 2.23], "N": [2.63, 2.63, 2.75, 2.75, 2.75, 2.75, 2.75, 2.75]}, "guest's Bader charge, e": 1.43, "guest's Bader volume, Å³": 6.3, "guest's moment, μB": 0.0, "relaxation volume, Å³": 12.7, "those distances in the perfect crystal, Å": {"V": [2.05, 2.05, 2.05, 2.05, 2.05, 2.05], "N": [2.63, 2.63]}, "guest's distance from the site, Å": 0.0, "largest move of a host atom, Å": 0.18, "strain energy of the fixed cell, eV": 0.17, "atoms around the guest (x y z from it, Å)": "V 0.00 -1.75 1.38; V 1.51 0.87 1.38; V -1.51 0.87 1.38; V 0.00 -1.74 -1.38; V 1.51 0.87 -1.38; V -1.51 0.87 -1.38; N 0.00 0.00 2.63; N 0.00 0.00 -2.63; N 1.36 -2.39 0.00; N 2.75 0.02 0.00; N -1.36 -2.39 0.00; N -2.75 0.02 0.00; N 1.39 2.37 0.00; N -1.39 2.37 0.00; V 2.73 -1.57 1.32; V -2.73 -1.57 1.32; V 0.00 3.15 1.32; V 2.73 -1.57 -1.32; V -2.73 -1.57 -1.32; V 0.00 3.15 -1.32"}}, "added, as an interstitial": {"solution energy, eV": {"r²SCAN": 8.49, "PBEsol": 8.66, "RPBE": 8.2, "optB86b-vdW": 8.33}, "agreement": "r²SCAN, PBEsol, RPBE and optB86b-vdW put it from 8.20 to 8.66 eV, a spread of 5% of r²SCAN's value.", "in r²SCAN": {"form": "The guest lies off the sites, 1.57 Å from the nearest.", "guest's nearest atoms' distances, Å": {"N": [1.73, 1.73, 1.73], "V": [2.22, 2.22, 2.22, 2.22, 2.22, 2.22]}, "guest's Bader charge, e": 1.84, "guest's Bader volume, Å³": 4.4, "guest's moment, μB": 0.0, "relaxation volume, Å³": 15.6, "atoms around the guest (x y z from it, Å)": "N -1.50 0.86 0.00; N 1.50 0.86 0.00; N 0.00 -1.73 0.00; V 0.00 1.71 1.41; V 0.00 1.71 -1.41; V -1.48 -0.86 1.41; V -1.48 -0.86 -1.41; V 1.48 -0.85 1.41; V 1.48 -0.85 -1.41; N -1.38 0.80 2.66; N -1.38 0.80 -2.66; N 1.39 0.80 2.66; N 0.00 -1.60 2.66; N 1.39 0.80 -2.66; N 0.00 -1.60 -2.66; N 0.00 3.18 0.00; N -2.75 -1.59 0.00; N 2.75 -1.59 0.00; V -2.76 1.59 1.34; V -2.76 1.59 -1.34; V 2.76 1.59 1.34; V 2.76 1.59 -1.34", "strain energy of the fixed cell, eV": 0.25}}}, "compared": {"V-rich": {"lowest of these sites": {"r²SCAN": "V site", "PBEsol": "V site", "RPBE": "V site", "optB86b-vdW": "V site"}, "each route's highest saddle over the guest on its lowest site, eV": {"as an interstitial": {"r²SCAN": 8.35, "PBEsol": 8.67, "RPBE": 8.19, "optB86b-vdW": 8.32}, "by V vacancies": {"r²SCAN": 6.58, "PBEsol": 7.01, "RPBE": 6.0, "optB86b-vdW": 6.79}, "by N vacancies": {"r²SCAN": 7.81, "PBEsol": 7.86, "RPBE": 7.45, "optB86b-vdW": 7.6}}, "lowest of these routes": {"r²SCAN": "by V vacancies", "PBEsol": "by V vacancies", "RPBE": "by V vacancies", "optB86b-vdW": "by V vacancies"}}, "N-rich": {"lowest of these sites": {"r²SCAN": "V site", "PBEsol": "V site", "RPBE": "V site", "optB86b-vdW": "V site"}, "each route's highest saddle over the guest on its lowest site, eV": {"as an interstitial": {"r²SCAN": 11.06, "PBEsol": 11.43, "RPBE": 10.14, "optB86b-vdW": 11.05}, "by V vacancies": {"r²SCAN": 3.87, "PBEsol": 4.25, "RPBE": 4.05, "optB86b-vdW": 4.06}, "by N vacancies": {"r²SCAN": 15.94, "PBEsol": 16.13, "RPBE": 13.28, "optB86b-vdW": 15.81}}, "lowest of these routes": {"r²SCAN": "by V vacancies", "PBEsol": "by V vacancies", "RPBE": "by V vacancies", "optB86b-vdW": "by V vacancies"}}}, "notes_on_the_results": {"doubts": ["The final run for the guest on the N site fell 0.08 eV into another electronic or magnetic state, and the atoms weren't relaxed again.", "The route by V vacancies has doubts, which its own record lists.", "The route by N vacancies has doubts, which its own record lists."]}, "run_times": ["r²SCAN relaxation of the perfect supercell, in our DFT code (128 atoms): 50 s on 16 vCPUs (AMD EPYC).", "r²SCAN single points at the full cutoff, on the fine mesh with a search for lower electronic states, and on the coarse mesh, in our DFT code, 6 runs (128 to 129 atoms): 353 to 1,834 s each on 32 vCPUs (AMD EPYC, Intel Xeon).", "single points in PBEsol, RPBE, optB86b-vdW, in our DFT code, 4 runs (128 to 129 atoms): 97 to 1,622 s each on 8 vCPUs (AMD EPYC).", "relaxations of a reference crystal or molecule in each functional, in our DFT code, 8 runs (1 to 2 atoms): 6 to 26 s each on 8 vCPUs (AMD EPYC, Intel Xeon).", "a search for single sites' forms with the learned potential PET-OMat-S 1.0, which only proposes structures, 2 runs (128 atoms): 53 to 108 s each on 4 vCPUs (AMD EPYC).", "r²SCAN relaxations of one site, in our DFT code, 2 runs (128 atoms): 68 to 90 s each on 8 vCPUs (AMD EPYC).", "a search for forms and paths with the learned potential PET-OMat-S 1.0, which only proposes structures (129 atoms): 1,300 s on 8 vCPUs (AMD EPYC).", "a stretch of the search for the lowest path, which is many r²SCAN relaxations and elastic bands, in our DFT code (129 atoms): 2,305 s on 16 vCPUs (Intel Xeon).", "single points in HSE06, in our DFT code (129 atoms): 44 s on one H200."]}